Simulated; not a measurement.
{"formula": "SrPtAuAl2", "space_group": "P4/nmm", "property": "optical response and colour of a metal", "method": {"name": "r²SCAN", "program": "dft", "known_error": "In our tests on 21 metals, its reflectance near 633 nm missed the measured one by 4 percentage points in the median, but by 19 to 28 in copper, TiN and AuAl₂, and in an earlier test by 38 in VN."}, "notes": ["The spectrum is that of independent particles, without local fields or spin–orbit coupling. The free electrons' damping isn't calculated, but taken as 0.1 eV. The transitions between bands are smeared by 0.1 eV, and their lifetimes, which would smooth peaks and dips, are left out.", "A reflectance is a flat surface's at normal incidence, and the colour is that of its mirror reflection in daylight. They and ε are means over polarisations. The film is free-standing and has that mean ε, and the sunlight is AM1.5G. The sphere is far smaller than the wavelength, and a value for a range is a mean over photon energy.", "r²SCAN puts the filled d bands of Au too high, so any transitions from them begin too low, in a true metal by some tenths of an eV.", "The lowest plasmon is taken as the first energy at which ε₁ rises through zero with an ε₂ under 2, or under 5 if that zero is sharp. The strongest peak of energy loss can lie far higher. Over 8 eV ε₁ often grazes zero, so the plasmon can be many eV wide, and another zero could have counted. Its energy hasn't been tested against measurement."], "structure": {"origin_choice": 2, "cell": {"a": 4.483, "c": 10.215}, "sites": [["Sr", "2c", 0.25, 0.25, 0.25], ["Pt", "2c", 0.25, 0.25, 0.6227], ["Au", "2a", 0.75, 0.25, 0], ["Al", "2b", 0.75, 0.25, 0.5], ["Al", "2c", 0.25, 0.25, 0.8677]], "relaxed_in": "r²SCAN", "starting_structure": "a calculated one from the Open Quantum Materials Database"}, "values": {"unscreened_plasma_energy_of_free_electrons_eV": 4.82, "least_unscreened_plasma_energy_over_polarisations_eV": 3.74, "polarisation_of_plasmon_and_onset": "across c", "lowest_plasmon_eV": 11.83, "interband_onset_eV": null, "reflectance_percent": {"450 nm": 66, "550 nm": 70, "633 nm": 73, "650 nm": 74}, "permittivity_at_633_nm": {"ε1": -14, "ε2": 13}, "interband_ε2": {"0.5 eV": 92, "0.75 eV": 61, "1 eV": 42, "1.25 eV": 34, "1.5 eV": 23, "2 eV": 12, "3 eV": 4.9, "5 eV": 5.3}, "plasmonic_quality_−ε1/ε2_at_633_nm": 1.1, "colour_CIELAB": {"L*": 87, "a*": 0, "b*": 4, "C*": 4}, "sunlight_absorbed_by_an_opaque_piece_percent": 28, "daylight_through_a_10_nm_film_percent": 33, "width_of_hyperbolic_range_eV": 0.0, "absorption_of_a_small_sphere_in_water_um2_per_um3": {"400 to 700 nm": 28, "700 to 1350 nm": 3.7}, "mean_interband_ε2_from_800_to_2500_nm": 47}, "ground_state": {"method": "r²SCAN", "program": "dft", "energy_above_hull_meV_per_atom": 41, "magnetic_order": "none"}, "notes_on_the_results": {"notes": ["The free electrons' plasma energy is 4.82 eV (5.3 across c and 3.7 along c). The plasmon is given for light polarised across c, where the crystal conducts best. That polarisation's ε₁ first rises through zero at 4.48 eV, but with an ε₂ of 4.2 that is too damped to count as a plasmon. With such a loss a zero counts only if its width is under a fifth of its energy, and this one's width is 3.24 eV. The lowest zero that is sharp, or has little loss, is the plasmon at 11.83 eV.", "Up to 8 eV, the mean ε₂ of the transitions between bands has a local peak of 5.9 at 5.2 eV. For light polarised across c, the ε₂ of the transitions between bands is already over 1 at 0.3 eV, the lowest energy that is looked at, so no onset is given. A clear window, in which it stays under 1 just above the plasmon, is looked for only where the plasmon lies under 5 eV.", "At 633 nm, by axis, ε is −12 + 15i across c and −17 + 8.9i along c. Depending on the polarisation, it reflects 69% across c and 81% along c, a contrast of 13 points by the unrounded values.", "Between 0.5 and 5 eV, a small sphere of it in water absorbs with its most prominent peak at 3.62 eV, where its cross-section for each volume is 76 μm² per μm³ and ε is −1.6 + 3.9i for the polarisation that absorbs most. The sphere's plasmon needs ε₁ near −3.5 and a small ε₂.", "From 4.03 eV to 4.47 eV, ε₁ is negative for one polarisation and positive for another, and that is the widest of several such stretches. But to count as hyperbolic it has to be larger in size than ε₂ in both, and no such range is 0.05 eV wide. Within that stretch it comes nearest at 4.17 eV, where ε is −1.1 + 4.1i across c and 0.88 + 3.1i along c."]}, "run_times": {"this_property": ["r²SCAN single point with independent-particle optics (10 atoms, 294 k-points, 147-point k-mesh for the optics, 137 bands, k·p interpolation between the k-points): 89 s on 4 vCPUs (AMD EPYC)."]}}